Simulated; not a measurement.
{"formula": "La2CuMnSe5", "space_group": "Cmc2_1", "property": "vacancy", "of": {"defect": "Cu vacancy", "ends_as": "Mn on Cu's site beside a vacancy of Mn", "charge": 0}, "method": {"name": "r²SCAN supercell, relaxed in a fixed cell", "program": "dft", "known_error": "In 25 pure metals the vacancy's energy was 0.3 eV from the measured one on average and up to 1.1 eV off; no alloy or metallic compound was checked, and of magnetic compounds only two oxides, whose O vacancies were 0.3 and 0.9 eV too high."}, "notes": ["It is in a ferromagnetic supercell of 54 atoms that repeats every 10.7 Å.", "In the compound the chemical potential of Cu is at most its element's, and wherever it is lower, the vacancy costs less by as much.", "The remaining notes are on the crystal's structure and ground state.", "Without a U, r²SCAN can turn an insulating sulfide or selenide with moments into a metal, as r²SCAN did GaV₄S₈ in our tests, though most such metals had no gap in HSE06 either.", "r²SCAN can give a metal moments that are too large, or that the real one lacks, and can choose the wrong order."], "structure": {"cell": {"a": 4.086, "b": 17.574, "c": 11.88}, "sites": [["La", "4a", 0, 0.1151, 0], ["La", "4a", 0, 0.1266, 0.3854], ["Cu", "4a", 0, 0.4326, 0.2441], ["Mn", "4a", 0, 0.1977, 0.6791], ["Se", "4a", 0, 0.0521, 0.643], ["Se", "4a", 0, 0.2886, 0.0289], ["Se", "4a", 0, 0.3053, 0.3362], ["Se", "4a", 0, 0.3503, 0.6895], ["Se", "4a", 0, 0.5005, 0.4187]], "relaxed_in": "r²SCAN", "starting_structure": "a calculated one from the Alexandria database"}, "values": {"formation_energy_with_its_atom_put_in_its_element_eV": 0.78, "the_same_with_no_atom_moved_eV": 1.17, "element_as": "fcc Cu (space group Fm-3m)", "change_of_net_moment_muB": -1.5}, "ground_state": {"method": "r²SCAN", "program": "dft", "energy_above_hull_meV_per_atom": 41, "magnetic_order": "ferromagnetic"}, "notes_on_the_results": {"notes": ["Relaxing moves the nearest atoms: 4 Se by between 0.39 Å inwards and 0.19 Å outwards. One Mn atom moves into the empty site and leaves its own, so the defect is an antisite beside a vacancy of Mn. The distances that shorten by 0.4 Å or more, to under 3.6 Å, are 1 Mn–Se from 4.84 to 2.52 Å, 1 Mn–Se from 4.94 to 2.60 Å and 1 Mn–Mn from 4.09 to 3.07 Å.", "One Mn lies 7.3 Å away, about as far as the supercell reaches, yet its bond to one Se, which is 6.1 Å from the defect, goes from 2.77 to 2.95 Å. So the distortion may be that of the defect and its copies together, and a lone one's may differ. Those distances are from the nearer of the moved atom's old and new sites. A learned potential (PET-OMat) gave DFT its first guess, and found no other low minimum by pushing the atoms around this vacancy. The potential also relaxed nearby atoms of other elements into the empty site. Only its lowest result was a further starting structure for DFT, with one Mn moved in from 3.2 Å away. That led to the lowest form, in which that Mn ends 0.6 Å from the site. No run began with a new bond between the anions around the site that the Mn left, which might lower the form with the moved Mn. A form with the site still empty could persist behind a barrier, which wasn't calculated. Such a search can miss a still lower form. Also relaxed: the same site from its first guess, 0.25 eV higher (its largest move is Se's 0.14 Å)."]}, "run_times": {"this_property": ["The learned potential PET-OMat, relaxations of a supercell with a vacancy (53 atoms, 1 defect position): 41 s on 16 vCPUs (Intel Xeon).", "r²SCAN relaxation in a fixed cell (53 atoms, 16 k-points, spin-polarised, 6 steps): 2.3 min on 16 vCPUs (AMD EPYC).", "r²SCAN single point, 4 runs (spin-polarised): from 31 s (18 atoms, 48 k-points) to 6.3 min (53 atoms, 128 k-points) on 16 vCPUs (AMD EPYC), summing to 11 min.", "r²SCAN relaxation in a fixed cell, 2 runs (16 k-points, spin-polarised): 4.4 min (54 atoms, 6 steps) and 13 min (53 atoms, 5 steps) on 16 vCPUs (Intel Xeon).", "r²SCAN single point (53 atoms, 16 k-points, spin-polarised): 3.0 min on 16 vCPUs (Intel Xeon).", "r²SCAN single point, 2 runs (128 k-points, spin-polarised): 16 min (54 atoms) and 17 min (53 atoms) on 32 vCPUs (Intel Xeon).", "r²SCAN single point (53 atoms, 16 k-points, spin-polarised): 6.2 min on 4 vCPUs (Intel Xeon).", "Together these used 27 vCPU-hours.", "Its runs, timed or not, include those on the perfect crystal, but not any shared ones behind its element's energy.", "Besides those, the learned potential PET-OMat, relaxations with an atom of another element moved into the empty site: 7 min on 16 vCPUs (AMD EPYC), for 64 vacancies at once."]}}